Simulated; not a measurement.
{"formula": "Zn2NiSbO6", "space_group": "P2_1/m", "property": "electric field gradients and quadrupole couplings", "method": {"name": "r²SCAN+U (U = 2.4 eV on Ni)", "program": "our DFT code", "known_error": "In our tests on 74 crystals, none a known magnet or with a U, 83 quadrupole couplings lay typically 10% from the measured ones, but small ones can be far off, and in four salts with nearly degenerate d orbitals Fe's Mössbauer splittings were mostly 1.6 to 3 times too large."}, "notes": ["The gradients are for atoms at rest. Vzz is the tensor's principal value of largest size. A coupling is the size of eQVzz/h, for the isotope's tabulated quadrupole moment Q (Stone, IAEA, INDC(NDS)-0833, 2021). A site's number counts its element's sites in the structure's order.", "Spin–orbit coupling is left out, which can move the gradients at and beside Sb. In our tests it moved some heavy elements' by next to nothing, and Bi's in Bi₂Se₃ by over half.", "The gradient at Ni is less sure than the known error says. In our repeats of gradients over 0.3 × 10²¹ V/m² that passed our other checks, our DFT code's and VASP's sizes differed by over a quarter at 17 of 48 sites of Ni and 12 of 44 of Ir, against 4% of all others.", "The gradients are those of the magnetic state, whose order, uneven filling of the orbitals or slight distortion can give a site a gradient or an asymmetry that the structure's symmetry forbids. Where it makes a site's atoms differ, the largest is given. An NQR line leaves out the hyperfine field of that order, which would split it.", "The remaining notes are on the crystal's structure and ground state.", "In our tests on oxides, the gap in r²SCAN with a U missed measured ones by 0.5 eV on average, and was about as often too wide as too narrow.", "r²SCAN+U can choose the wrong magnetic order, or give one to a crystal that really has none."], "caution": "Some of these results are doubtful; see the notes after them.", "structure": {"cell": {"a": 5.186, "b": 7.522, "c": 5.219, "beta": 93.46}, "sites": [["Zn", "2e", 0.0174, 0.25, 0.5341], ["Zn", "2e", 0.5568, 0.25, 0.0203], ["Ni", "2a", 0, 0, 0], ["Sb", "2d", 0.5, 0, 0.5], ["O", "2e", 0.4152, 0.25, 0.6268], ["O", "2e", 0.9199, 0.25, 0.8941], ["O", "4f", 0.1895, 0.5698, 0.6642], ["O", "4f", 0.3204, 0.0624, 0.1674]], "relaxed_in": "r²SCAN+U (U = 2.4 eV on Ni)", "starting_structure": "a calculated one from the Alexandria database"}, "values": {"sites": {"Zn1": {"Vzz_1e21_V_per_m2": -5.17, "asymmetry": 0.5, "isotope": "67Zn", "quadrupole_coupling_size_MHz": 15.2, "highest_NQR_line_MHz": 4.38}, "Zn2": {"Vzz_1e21_V_per_m2": -6.2, "asymmetry": 0.49, "isotope": "67Zn", "quadrupole_coupling_size_MHz": 18.3, "highest_NQR_line_MHz": 5.26}, "Ni": {"Vzz_1e21_V_per_m2": -2.98, "asymmetry": 0.92, "isotope": "61Ni", "quadrupole_coupling_size_MHz": 11.7, "highest_NQR_line_MHz": 6.6}, "Sb": {"Vzz_1e21_V_per_m2": 16.0, "asymmetry": 0.56, "Vzz_axis": "towards a neighbouring O", "isotope": "121Sb", "quadrupole_coupling_size_MHz": 210, "highest_NQR_line_MHz": 59.8}, "O1": {"Vzz_1e21_V_per_m2": 6.1, "asymmetry": 0.13, "isotope": "17O", "quadrupole_coupling_size_MHz": 3.78, "highest_NQR_line_MHz": 1.13}, "O2": {"Vzz_1e21_V_per_m2": 8.6, "asymmetry": 0.26, "isotope": "17O", "quadrupole_coupling_size_MHz": 5.32, "highest_NQR_line_MHz": 1.58}, "O3": {"Vzz_1e21_V_per_m2": 8.92, "asymmetry": 0.63, "isotope": "17O", "quadrupole_coupling_size_MHz": 5.52, "highest_NQR_line_MHz": 1.55}, "O4": {"Vzz_1e21_V_per_m2": -10.8, "asymmetry": 0.86, "isotope": "17O", "quadrupole_coupling_size_MHz": 6.67, "highest_NQR_line_MHz": 1.8}}}, "ground_state": {"method": "r²SCAN+U", "program": "our DFT code", "energy_above_hull_meV_per_atom": 134, "magnetic_order": "antiferromagnetic", "kind_of_order_is_decided_in_this_method": false}, "notes_on_the_results": {"notes": ["By Löwdin's projections, Sb's p orbital along the axis of Vzz holds 0.61 electrons, and the two across it 0.61 each on average. These counts move charge from anions to cations, so they compare only between sites with like neighbours, and to about 0.03 electron. In our tests an imbalance of under 0.2 electron followed the gradient poorly.", "Where the asymmetry is near 1, Vzz's sign and axis say little.", "The remaining notes are on the crystal's structure and ground state.", "The magnetic order is undecided, since the lowest states are too close to rank with confidence.", "The electrons with a U may settle in several states, and this is the lowest that a search found in this cell.", "The ground state's band edges weren't searched for again with spin–orbit coupling, so its gap with that may be too wide."]}, "run_times": {"this_property": ["Our DFT code, r²SCAN+U single point with electric field gradients, 2 runs (40 atoms, spin-polarised): 76 s (128 k-points) and 2.1 min (250 k-points) on 16 vCPUs (AMD EPYC).", "Our DFT code, r²SCAN+U single point (40 atoms, 240 k-points, spin-polarised): 1.7 min on 16 vCPUs (AMD EPYC).", "Together these used 81 vCPU-minutes."]}}